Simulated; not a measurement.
{"formula": "Rh2PtSb", "space_group": "P4/mmm", "property": "relaxed structure and formation energy", "method": {"name": "r²SCAN", "program": "our DFT code", "known_error": "On compounds other than oxides and halides in our tests, it missed measured formation enthalpies by 0.06 eV per atom and volumes by 1.6% on average. Its competing phases and elements may have used any of our builds. Put on one zero, their energies agreed within 0.13 meV per atom in nine of ten, but about one magnetic run in fifty ended in another state."}, "notes": ["A learned potential took the relaxation's first steps, and DFT finished it. No distortion of lower symmetry was looked for, except any that an order of spins or orbitals brings, so the crystal may be unstable against one.", "The values with spin–orbit coupling rest on a further run, with no atom moved. All the others leave it out. In our tests on six compounds, our DFT code and VASP differed by 0.01 eV per atom on average in the coupling's effect on the formation energy.", "The hull is built from a list of measured and predicted phases of these elements, in the same method. Most of those were relaxed by a learned potential and then loosely by DFT, which in a few left the potential's cell as it was.", "In our tests the cohesive energies of 22 transition metals missed by 0.4 eV per atom on average, and a compound carries its elements' errors in proportion.", "The states at the Fermi level are averaged over about 0.1 eV.", "The formation energy is relative to fcc Rh, fcc Pt and rhombohedral Sb.", "Our list of phases has no other structure of this formula, so none was compared."], "values": {"formation_energy_eV_per_atom": -0.278, "energy_above_hull_meV_per_atom": 14, "cohesive_energy_eV_per_atom": 5.05, "band_gap_eV": 0.0, "states_at_fermi_level_per_eV_per_atom": 0.66, "unenhanced_sommerfeld_coefficient_mJ_per_K2_per_mol_of_atoms": 1.56, "density_g_per_cm3": 13.98, "volume_Å3_per_atom": 15.53, "magnetic_order": "none", "formation_energy_with_spin_orbit_eV_per_atom": -0.263, "band_gap_with_spin_orbit_eV": 0.0, "states_at_fermi_level_with_spin_orbit_per_eV_per_atom": 0.68, "dimensions_of_bonding": 3, "is_polar": false, "nearest_neighbours_Å": {"Rh–Pt": 2.79, "Rh–Sb": 2.79}, "neighbours": {"Rh": "4 Pt at 2.79 Å, 4 Sb at 2.79 Å and 4 Rh at 2.83 Å [cuboctahedron]", "Pt": "8 Rh at 2.79 Å and 4 Sb at 2.83 Å [cuboctahedron]", "Sb": "8 Rh at 2.79 Å and 4 Pt at 2.83 Å [cuboctahedron]"}, "shortest_distances_of_other_pairs_Å": {"Pt–Pt": 3.87, "Sb–Sb": 3.87}, "lowest_mixture_of_other_formulas": [{"formula": "Rh3Sb2", "space_group": "Cmcm", "share_of_atoms": 0.625, "formation_energy_eV_per_atom": -0.449, "structure_is_from": "our own calculations"}, {"formula": "RhPt2", "space_group": "Immm", "share_of_atoms": 0.375, "formation_energy_eV_per_atom": -0.028, "structure_is_from": "Alexandria"}], "energy_above_that_mixture_meV_per_atom": 14}, "structure": {"cell": {"a": 4.004, "c": 3.874}, "sites": [["Rh", "2e", 0, 0.5, 0.5], ["Pt", "1a", 0, 0, 0], ["Sb", "1c", 0.5, 0.5, 0]], "relaxed_in": "r²SCAN", "before_relaxation": {"source": "a calculated one from the Alexandria database", "space_group": "P4/mmm", "cell": {"a": 4.04, "c": 3.907}, "sites": [["Rh", "2e", 0, 0.5, 0.5], ["Pt", "1a", 0, 0, 0], ["Sb", "1c", 0.5, 0.5, 0]]}}, "notes_on_the_results": {"notes": ["The relaxed crystal is itself among the listed phases, one from Alexandria.", "No lower state came from starting with parallel or opposed spins."]}, "run_times": {"relaxation_and_ground_state": ["The learned potential PET-MAD, first guess at the structure, which DFT may not use (4 atoms): 12 s on 4 vCPUs (AMD EPYC).", "Our DFT code, r²SCAN single point, 13 runs: from 5 s (4 atoms, 490 k-points, light settings) to 14 s (8 atoms, 300 k-points, spin-polarised, light settings) on 4 vCPUs (AMD EPYC), summing to 1.8 min.", "Our DFT code, r²SCAN relaxation (4 atoms, 588 k-points, 5 steps): 10 s on 4 vCPUs (AMD EPYC).", "Our DFT code, r²SCAN relaxation (4 atoms, 3,380 k-points, 4 steps): 8 s on 16 vCPUs (AMD EPYC).", "Our DFT code, r²SCAN single point with band energies (4 atoms, 686 k-points, bands at 307 k-points): 9 s on 4 vCPUs (AMD EPYC).", "Our DFT code, r²SCAN single point with density of states (4 atoms, 2,304 k-points): 14 s on 4 vCPUs (AMD EPYC).", "Our DFT code, r²SCAN+SOC single point with density of states (4 atoms, 2,304 k-points): 16 s on 16 vCPUs (AMD EPYC).", "Together these used 17 vCPU-minutes."]}}